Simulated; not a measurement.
{"material": "amorphous Zr₀.₉Dy₀.₁O₁.₉₅ on 4H-SiC", "family": "amorphous insulators on GaN and silicon carbide", "design": {"channel": "4H-SiC", "host": "Zr", "guest": "Dy", "share": 0.1, "nitrogen": 0}, "what": "one periodic stack of amorphous Zr₀.₉Dy₀.₁O₁.₉₅ and 4H-SiC(0001), with two interfaces", "formula": "Dy4Zr31C120H24O80Si120", "method": "Quenched from the melt with the learned potential PET-MAD, and partly relaxed in r²SCAN (our DFT code) with the channel's inner planes held. The barriers use this stack's line-up, HSE06 edges for the channel, and dielectric-dependent PBE0 edges for the vibrating glass. The channel is two mirrored halves, whose backs are capped with hydrogen and face each other across a gap.", "check_against_measurements": {"summary": "Barriers for holes were compared with 18 photoemission values from three groups, mostly of simple oxides on GaN. A change of insulator within one group's values was 0.63 eV off, against 1.03 eV for predicting no change, but among the metal oxides alone it was hardly better than predicting no change. Barriers for electrons failed the same check (1.6 eV off, no better than no change), and oxynitrides, the interface's own dipole and the other properties are unchecked.", "properties": {"barrier for holes": {"bar": "missed, with an error in a change of 0.63 eV, where 0.5 was allowed and predicting no change gives 1.03", "least_change_taken_as_resolved": "0.65 eV"}}, "failed": {"barrier for electrons": "an error in a change of 1.63 eV, against a bar of 0.50 and 1.60 for predicting no change"}}, "known_limit": "Against 12 measured cases on GaN and SiC, ten of this method's conduction edges were within about 0.8 eV, as often high as low. MgO's was about 3 eV too low, and that of an oxide of Al and Ti 1.5 eV too high. So a change in the barrier for electrons between insulators was no better than predicting none. Where our DFT code holds a lanthanide's 4f shell in the core, it uses pslibrary's PAW files with an added f projector. That projector was set by agreement with VASP, so a repeat in VASP isn't wholly independent.", "caveats": ["The learned potential treated Dy as Y. DFT has Dy with its 4f shell in the core, so the edges leave out any 4f levels.", "By our own rule, a cell is partly crystallised if its cations' strongest Bragg peak is over half a perfect crystal's. Glassy ones have 0.15 to 0.4 of it, and some lie between.", "The hybrid's gaps of these glasses can miss those of real films by about 2 eV either way. Silica's is 9.9 eV against a measured 8.9 (Afanas'ev and Stesmans, 2000), and MgO's barriers on GaN are 2.3 eV for holes and 0.1 for electrons, against a measured 1.2 and 2.8 (Supardan and colleagues, 2019)."], "quench_ps": 13.8, "partly_crystallised": false, "strongest_bragg_peak_of_the_cations": 0.339, "barriers_ev": {"electrons": 0.357, "holes": 2.004}, "r2scan_gap_at_one_k_point_ev": 2.495, "largest_force_left_ev_angstrom": 0.398, "structure_from_learned_potential": {"lattice_angstrom": [[9.228, 5.328, 0.0], [-9.228, 5.328, 0.0], [0.0, 0.0, 44.324]], "sites_fractional": [["Si", 0.0027, 0.5007, 0.6178], ["Si", 0.1667, 0.8327, 0.6168], ["Si", 0.0001, 0.0023, 0.6178], ["Si", 0.1649, 0.3304, 0.6188], ["Si", 0.3349, 0.6672, 0.6179], ["Si", 0.3341, 0.168, 0.618], ["Si", 0.5036, 0.5015, 0.6195], ["Si", 0.6703, 0.8361, 0.6184], ["Si", 0.5017, 0.9983, 0.618], ["Si", 0.6657, 0.3338, 0.6209], ["Si", 0.8354, 0.6699, 0.6174], ["Si", 0.8325, 0.1691, 0.6187], ["C", 0.1678, 0.6659, 0.6034], ["C", 0.3351, 0.0007, 0.6044], ["C", 0.1671, 0.1668, 0.6038], ["C", 0.3339, 0.498, 0.6053], ["C", 0.5023, 0.8331, 0.6037], ["C", 0.5023, 0.3346, 0.6049], ["C", 0.668, 0.6682, 0.6041], ["C", 0.8343, 0.0034, 0.6042], ["C", 0.6667, 0.1692, 0.6048], ["C", 0.8334, 0.4996, 0.6053], ["C", 0.0006, 0.836, 0.6034], ["C", 0.0005, 0.3337, 0.6042], ["Si", 0.1668, 0.6662, 0.5612], ["Si", 0.3338, 0.0003, 0.5616], ["Si", 0.1666, 0.1667, 0.5614], ["Si", 0.3334, 0.4993, 0.5621], ["Si", 0.5005, 0.8333, 0.5614], ["Si", 0.5008, 0.3337, 0.562], ["Si", 0.6665, 0.6668, 0.5616], ["Si", 0.8333, 0.0007, 0.5616], ["Si", 0.6667, 0.1676, 0.5619], ["Si", 0.8327, 0.4993, 0.562], ["Si", 0.9999, 0.8339, 0.5612], ["Si", 0.0001, 0.3333, 0.5616], ["C", 0.1667, 0.5, 0.5474], ["C", 0.3333, 0.8333, 0.5474], ["C", 0.1667, 1.0, 0.5474], ["C", 0.3333, 0.3333, 0.5474], ["C", 0.5, 0.6667, 0.5474], ["C", 0.5, 0.1667, 0.5474], ["C", 0.6667, 0.5, 0.5474], ["C", 0.8333, 0.8333, 0.5474], ["C", 0.6667, 1.0, 0.5474], ["C", 0.8333, 0.3333, 0.5474], ["C", 0.0, 0.6667, 0.5474], ["C", 0.0, 0.1667, 0.5474], ["Si", 0.1667, 0.5, 0.5047], ["Si", 0.3333, 0.8333, 0.5047], ["Si", 0.1667, 1.0, 0.5047], ["Si", 0.3333, 0.3333, 0.5047], ["Si", 0.5, 0.6667, 0.5047], ["Si", 0.5, 0.1667, 0.5047], ["Si", 0.6667, 0.5, 0.5047], ["Si", 0.8333, 0.8333, 0.5047], ["Si", 0.6667, 1.0, 0.5047], ["Si", 0.8333, 0.3333, 0.5047], ["Si", 0.0, 0.6667, 0.5047], ["Si", 0.0, 0.1667, 0.5047], ["C", 0.1667, 0.6667, 0.4904], ["C", 0.3333, 0.0, 0.4904], ["C", 0.1667, 0.1667, 0.4904], ["C", 0.3333, 0.5, 0.4904], ["C", 0.5, 0.8333, 0.4904], ["C", 0.5, 0.3333, 0.4904], ["C", 0.6667, 0.6667, 0.4904], ["C", 0.8333, 0.0, 0.4904], ["C", 0.6667, 0.1667, 0.4904], ["C", 0.8333, 0.5, 0.4904], ["C", 0.0, 0.8333, 0.4904], ["C", 0.0, 0.3333, 0.4904], ["Si", 0.1667, 0.6667, 0.4478], ["Si", 0.3333, 0.0, 0.4478], ["Si", 0.1667, 0.1667, 0.4478], ["Si", 0.3333, 0.5, 0.4478], ["Si", 0.5, 0.8333, 0.4478], ["Si", 0.5, 0.3333, 0.4478], ["Si", 0.6667, 0.6667, 0.4478], ["Si", 0.8333, 0.0, 0.4478], ["Si", 0.6667, 0.1667, 0.4478], ["Si", 0.8333, 0.5, 0.4478], ["Si", 0.0, 0.8333, 0.4478], ["Si", 0.0, 0.3333, 0.4478], ["C", 1.0, 0.5, 0.4338], ["C", 0.1667, 0.8333, 0.4338], ["C", 0.0, 0.0, 0.4338], ["C", 0.1667, 0.3333, 0.4338], ["C", 0.3333, 0.6667, 0.4338], ["C", 0.3333, 0.1667, 0.4338], ["C", 0.5, 0.5, 0.4338], ["C", 0.6667, 0.8333, 0.4338], ["C", 0.5, 1.0, 0.4338], ["C", 0.6667, 0.3333, 0.4338], ["C", 0.8333, 0.6667, 0.4338], ["C", 0.8333, 0.1667, 0.4338], ["Si", 1.0, 0.5, 0.391], ["Si", 0.1667, 0.8333, 0.391], ["Si", 0.0, 0.0, 0.391], ["Si", 0.1667, 0.3333, 0.391], ["Si", 0.3333, 0.6667, 0.391], ["Si", 0.3333, 0.1667, 0.391], ["Si", 0.5, 0.5, 0.391], ["Si", 0.6667, 0.8333, 0.391], ["Si", 0.5, 1.0, 0.391], ["Si", 0.6667, 0.3333, 0.391], ["Si", 0.8333, 0.6667, 0.391], ["Si", 0.8333, 0.1667, 0.391], ["C", 0.1667, 0.6667, 0.3768], ["C", 0.3333, 0.0, 0.3768], ["C", 0.1667, 0.1667, 0.3768], ["C", 0.3333, 0.5, 0.3768], ["C", 0.5, 0.8333, 0.3768], ["C", 0.5, 0.3333, 0.3768], ["C", 0.6667, 0.6667, 0.3768], ["C", 0.8333, 0.0, 0.3768], ["C", 0.6667, 0.1667, 0.3768], ["C", 0.8333, 0.5, 0.3768], ["C", 0.0, 0.8333, 0.3768], ["C", 0.0, 0.3333, 0.3768], ["H", 0.1667, 0.6667, 0.3527], ["H", 0.3333, 0.0, 0.3527], ["H", 0.1667, 0.1667, 0.3527], ["H", 0.3333, 0.5, 0.3527], ["H", 0.5, 0.8333, 0.3527], ["H", 0.5, 0.3333, 0.3527], ["H", 0.6667, 0.6667, 0.3527], ["H", 0.8333, 0.0, 0.3527], ["H", 0.6667, 0.1667, 0.3527], ["H", 0.8333, 0.5, 0.3527], ["H", 0.0, 0.8333, 0.3527], ["H", 0.0, 0.3333, 0.3527], ["Si", 0.0091, 0.505, 0.9971], ["Si", 0.1705, 0.8312, 0.9989], ["Si", 0.0048, 0.0017, 0.9993], ["Si", 0.1712, 0.3336, 0.9997], ["Si", 0.3409, 0.6672, 0.003], ["Si", 0.3388, 0.1702, 0.9995], ["Si", 0.5021, 0.4998, 0.001], ["Si", 0.6677, 0.8326, 0.9983], ["Si", 0.5043, 0.004, 0.9991], ["Si", 0.6705, 0.3351, 0.9993], ["Si", 0.8339, 0.6691, 0.9987], ["Si", 0.8334, 0.1686, 0.999], ["C", 0.1711, 0.6677, 0.014], ["C", 0.3349, 0.0006, 0.013], ["C", 0.1708, 0.1675, 0.014], ["C", 0.3354, 0.4981, 0.0154], ["C", 0.5056, 0.838, 0.014], ["C", 0.5037, 0.3339, 0.0142], ["C", 0.6682, 0.6679, 0.0139], ["C", 0.8357, 0.0003, 0.0126], ["C", 0.6687, 0.1687, 0.0142], ["C", 0.8394, 0.5027, 0.0122], ["C", 0.0038, 0.834, 0.0131], ["C", 0.0039, 0.3361, 0.0126], ["Si", 0.1665, 0.6666, 0.0567], ["Si", 0.3334, 0.0001, 0.0563], ["Si", 0.1674, 0.1667, 0.0567], ["Si", 0.3333, 0.4991, 0.0574], ["Si", 0.5017, 0.8349, 0.0567], ["Si", 0.5006, 0.3331, 0.0568], ["Si", 0.6671, 0.6672, 0.0565], ["Si", 0.8335, 0.9998, 0.056], ["Si", 0.6669, 0.167, 0.0566], ["Si", 0.8347, 0.5003, 0.0558], ["Si", 0.0007, 0.8335, 0.0562], ["Si", 0.0005, 0.3342, 0.056], ["C", 0.1667, 0.5, 0.0709], ["C", 0.3333, 0.8333, 0.0709], ["C", 0.1667, 1.0, 0.0709], ["C", 0.3333, 0.3333, 0.0709], ["C", 0.5, 0.6667, 0.0709], ["C", 0.5, 0.1667, 0.0709], ["C", 0.6667, 0.5, 0.0709], ["C", 0.8333, 0.8333, 0.0709], ["C", 0.6667, 1.0, 0.0709], ["C", 0.8333, 0.3333, 0.0709], ["C", 0.0, 0.6667, 0.0709], ["C", 0.0, 0.1667, 0.0709], ["Si", 0.1667, 0.5, 0.1136], ["Si", 0.3333, 0.8333, 0.1136], ["Si", 0.1667, 1.0, 0.1136], ["Si", 0.3333, 0.3333, 0.1136], ["Si", 0.5, 0.6667, 0.1136], ["Si", 0.5, 0.1667, 0.1136], ["Si", 0.6667, 0.5, 0.1136], ["Si", 0.8333, 0.8333, 0.1136], ["Si", 0.6667, 1.0, 0.1136], ["Si", 0.8333, 0.3333, 0.1136], ["Si", 0.0, 0.6667, 0.1136], ["Si", 0.0, 0.1667, 0.1136], ["C", 0.1667, 0.6667, 0.1278], ["C", 0.3333, 0.0, 0.1278], ["C", 0.1667, 0.1667, 0.1278], ["C", 0.3333, 0.5, 0.1278], ["C", 0.5, 0.8333, 0.1278], ["C", 0.5, 0.3333, 0.1278], ["C", 0.6667, 0.6667, 0.1278], ["C", 0.8333, 0.0, 0.1278], ["C", 0.6667, 0.1667, 0.1278], ["C", 0.8333, 0.5, 0.1278], ["C", 0.0, 0.8333, 0.1278], ["C", 0.0, 0.3333, 0.1278], ["Si", 0.1667, 0.6667, 0.1704], ["Si", 0.3333, 0.0, 0.1704], ["Si", 0.1667, 0.1667, 0.1704], ["Si", 0.3333, 0.5, 0.1704], ["Si", 0.5, 0.8333, 0.1704], ["Si", 0.5, 0.3333, 0.1704], ["Si", 0.6667, 0.6667, 0.1704], ["Si", 0.8333, 0.0, 0.1704], ["Si", 0.6667, 0.1667, 0.1704], ["Si", 0.8333, 0.5, 0.1704], ["Si", 0.0, 0.8333, 0.1704], ["Si", 0.0, 0.3333, 0.1704], ["C", 1.0, 0.5, 0.1845], ["C", 0.1667, 0.8333, 0.1845], ["C", 0.0, 0.0, 0.1845], ["C", 0.1667, 0.3333, 0.1845], ["C", 0.3333, 0.6667, 0.1845], ["C", 0.3333, 0.1667, 0.1845], ["C", 0.5, 0.5, 0.1845], ["C", 0.6667, 0.8333, 0.1845], ["C", 0.5, 1.0, 0.1845], ["C", 0.6667, 0.3333, 0.1845], ["C", 0.8333, 0.6667, 0.1845], ["C", 0.8333, 0.1667, 0.1845], ["Si", 1.0, 0.5, 0.2272], ["Si", 0.1667, 0.8333, 0.2272], ["Si", 0.0, 0.0, 0.2272], ["Si", 0.1667, 0.3333, 0.2272], ["Si", 0.3333, 0.6667, 0.2272], ["Si", 0.3333, 0.1667, 0.2272], ["Si", 0.5, 0.5, 0.2272], ["Si", 0.6667, 0.8333, 0.2272], ["Si", 0.5, 1.0, 0.2272], ["Si", 0.6667, 0.3333, 0.2272], ["Si", 0.8333, 0.6667, 0.2272], ["Si", 0.8333, 0.1667, 0.2272], ["C", 0.1667, 0.6667, 0.2415], ["C", 0.3333, 0.0, 0.2415], ["C", 0.1667, 0.1667, 0.2415], ["C", 0.3333, 0.5, 0.2415], ["C", 0.5, 0.8333, 0.2415], ["C", 0.5, 0.3333, 0.2415], ["C", 0.6667, 0.6667, 0.2415], ["C", 0.8333, 0.0, 0.2415], ["C", 0.6667, 0.1667, 0.2415], ["C", 0.8333, 0.5, 0.2415], ["C", 0.0, 0.8333, 0.2415], ["C", 0.0, 0.3333, 0.2415], ["H", 0.1667, 0.6667, 0.2656], ["H", 0.3333, 0.0, 0.2656], ["H", 0.1667, 0.1667, 0.2656], ["H", 0.3333, 0.5, 0.2656], ["H", 0.5, 0.8333, 0.2656], ["H", 0.5, 0.3333, 0.2656], ["H", 0.6667, 0.6667, 0.2656], ["H", 0.8333, 0.0, 0.2656], ["H", 0.6667, 0.1667, 0.2656], ["H", 0.8333, 0.5, 0.2656], ["H", 0.0, 0.8333, 0.2656], ["H", 0.0, 0.3333, 0.2656], ["O", 0.1777, 0.1634, 0.9093], ["O", 0.8792, 0.9903, 0.7205], ["O", 0.269, 0.6609, 0.8526], ["Zr", 0.2566, 0.9666, 0.7379], ["Dy", 0.3297, 0.1526, 0.8692], ["Zr", 0.5374, 0.9429, 0.8712], ["O", 0.8472, 0.7544, 0.8095], ["O", 0.5876, 0.5103, 0.7777], ["Zr", 0.1197, 0.1952, 0.7568], ["O", 0.3481, 0.6299, 0.7199], ["O", 0.5185, 0.5569, 0.9057], ["O", 0.9691, 0.3082, 0.8929], ["Zr", 0.7831, 0.5424, 0.8065], ["Zr", 0.1568, 0.4501, 0.8698], ["O", 0.9832, 0.287, 0.7663], ["O", 0.3519, 0.6616, 0.9665], ["O", 0.5128, 0.995, 0.6546], ["Zr", 0.3065, 0.7293, 0.808], ["O", 0.1877, 0.7686, 0.7141], ["O", 0.3444, 0.1748, 0.9612], ["O", 0.3492, 0.0226, 0.9095], ["O", 0.888, 0.9968, 0.8388], ["O", 0.4203, 0.0754, 0.7077], ["O", 0.6557, 0.819, 0.9611], ["Zr", 0.9004, 0.1747, 0.8095], ["O", 0.4814, 0.4491, 0.7215], ["O", 0.1012, 0.1826, 0.8046], ["Dy", 0.9138, 0.6059, 0.9281], ["Zr", 0.9863, 0.3208, 0.6855], ["Zr", 0.7256, 0.9888, 0.7459], ["O", 0.5047, 0.9059, 0.8152], ["O", 0.9965, 0.0066, 0.6553], ["O", 0.1096, 0.9938, 0.7667], ["O", 0.0865, 0.9372, 0.7013], ["O", 0.1781, 0.3264, 0.9625], ["O", 0.6635, 0.3304, 0.9623], ["Zr", 0.2483, 0.6614, 0.9317], ["Zr", 0.181, 0.1452, 0.6856], ["Zr", 0.0277, 0.675, 0.6836], ["O", 0.0071, 0.4997, 0.6557], ["O", 0.101, 0.6282, 0.8967], ["O", 0.0237, 0.0123, 0.9621], ["Zr", 0.3966, 0.41, 0.8168], ["O", 0.66, 0.3485, 0.7234], ["Dy", 0.9812, 0.1804, 0.9321], ["O", 0.758, 0.4104, 0.9032], ["O", 0.8539, 0.9875, 0.783], ["O", 0.1012, 0.2601, 0.7117], ["O", 0.8303, 0.6755, 0.9622], ["O", 0.798, 0.2024, 0.715], ["O", 0.2763, 0.1781, 0.7292], ["O", 0.246, 0.4865, 0.9131], ["Zr", 0.3563, 0.3793, 0.9317], ["O", 0.9354, 0.5396, 0.7712], ["O", 0.3204, 0.361, 0.7709], ["O", 0.248, 0.8111, 0.7696], ["Zr", 0.4914, 0.3107, 0.7537], ["O", 0.6811, 0.841, 0.6554], ["O", 0.4502, 0.802, 0.9087], ["O", 0.8288, 0.1723, 0.9627], ["O", 0.5901, 0.7917, 0.7635], ["O", 0.7801, 0.6879, 0.8903], ["Zr", 0.819, 0.3353, 0.7524], ["O", 0.6532, 0.1154, 0.8979], ["Zr", 0.1402, 0.6178, 0.7468], ["O", 0.6702, 0.331, 0.7874], ["Zr", 0.8018, 0.3043, 0.8681], ["Zr", 0.1774, 0.9963, 0.9351], ["O", 0.5804, 0.943, 0.71], ["O", 0.6429, 0.7056, 0.7034], ["O", 0.1064, 0.9611, 0.8515], ["O", 0.9908, 0.3574, 0.8366], ["Zr", 0.632, 0.4737, 0.8793], ["Zr", 0.4932, 0.7576, 0.6867], ["O", 0.5787, 0.2573, 0.8553], ["O", 0.9944, 0.4818, 0.7137], ["O", 0.6407, 0.8306, 0.8665], ["O", 0.2492, 0.5685, 0.775], ["Zr", 0.6424, 0.5074, 0.6918], ["O", 0.4892, 0.489, 0.9643], ["O", 0.3638, 0.961, 0.8526], ["O", 0.2829, 0.3658, 0.856], ["O", 0.4375, 0.6193, 0.809], ["O", 0.3889, 0.2139, 0.8172], ["O", 0.1744, 0.8249, 0.9605], ["O", 0.8352, 0.9602, 0.9107], ["O", 0.5055, 0.0185, 0.9622], ["Zr", 0.6257, 0.7667, 0.9183], ["O", 0.3259, 0.1732, 0.6547], ["O", 0.5201, 0.5067, 0.6562], ["O", 0.4729, 0.3042, 0.9063], ["O", 0.6592, 0.3319, 0.6591], ["O", 0.3426, 0.6734, 0.6544], ["Zr", 0.026, 0.9579, 0.8084], ["O", 0.4312, 0.1018, 0.7685], ["Zr", 0.8567, 0.8493, 0.6892], ["Zr", 0.1603, 0.7913, 0.8639], ["Zr", 0.5359, 0.1334, 0.8112], ["O", 0.1442, 0.3099, 0.6559], ["O", 0.0355, 0.53, 0.9593], ["Zr", 0.5524, 0.1736, 0.9317], ["O", 0.8311, 0.1826, 0.6559], ["O", 0.5998, 0.5216, 0.836], ["O", 0.7158, 0.1332, 0.7768], ["O", 0.7145, 0.1289, 0.8377], ["O", 0.0489, 0.8444, 0.9026], ["O", 0.8544, 0.6582, 0.7075], ["O", 0.8425, 0.6761, 0.6546], ["Dy", 0.6612, 0.8018, 0.8146], ["Zr", 0.6029, 0.1378, 0.6889], ["O", 0.114, 0.7397, 0.8221], ["Zr", 0.9049, 0.895, 0.8775], ["Zr", 0.444, 0.5837, 0.7543], ["O", 0.1532, 0.8155, 0.6529], ["O", 0.8287, 0.4949, 0.8465]]}, "structure_after_r2scan": {"lattice_angstrom": [[9.228, 5.328, 0.0], [-9.228, 5.328, 0.0], [0.0, 0.0, 44.324]], "sites_fractional": [["Si", 0.998, 0.4984, 0.6181], ["Si", 0.1621, 0.8286, 0.6178], ["Si", 0.9939, 0.9974, 0.6181], ["Si", 0.1599, 0.3269, 0.6189], ["Si", 0.3291, 0.6626, 0.6178], ["Si", 0.3281, 0.1647, 0.6185], ["Si", 0.4988, 0.4985, 0.6193], ["Si", 0.6643, 0.8307, 0.6189], ["Si", 0.4969, 0.993, 0.6189], ["Si", 0.66, 0.3291, 0.6201], ["Si", 0.831, 0.6658, 0.6176], ["Si", 0.8284, 0.1659, 0.6185], ["C", 0.1636, 0.6634, 0.6035], ["C", 0.3312, 0.9976, 0.6053], ["C", 0.1617, 0.1627, 0.604], ["C", 0.3296, 0.4948, 0.6053], ["C", 0.4979, 0.8292, 0.6041], ["C", 0.4968, 0.3311, 0.6049], ["C", 0.6643, 0.6653, 0.6043], ["C", 0.8286, 0.9987, 0.6046], ["C", 0.6613, 0.1642, 0.605], ["C", 0.8288, 0.4962, 0.6053], ["C", 0.9969, 0.8324, 0.6039], ["C", 0.9966, 0.3316, 0.6043], ["Si", 0.1661, 0.6658, 0.5613], ["Si", 0.3331, 0.9996, 0.562], ["Si", 0.1657, 0.1659, 0.5615], ["Si", 0.3326, 0.4986, 0.5621], ["Si", 0.5, 0.8327, 0.5616], ["Si", 0.4996, 0.3329, 0.562], ["Si", 0.6661, 0.6666, 0.5617], ["Si", 0.8323, 0.9997, 0.5617], ["Si", 0.6655, 0.1665, 0.562], ["Si", 0.8321, 0.4988, 0.5619], ["Si", 0.9994, 0.8334, 0.5614], ["Si", 0.9996, 0.3332, 0.5616], ["C", 0.1667, 0.5, 0.5474], ["C", 0.3333, 0.8333, 0.5474], ["C", 0.1667, 1.0, 0.5474], ["C", 0.3333, 0.3333, 0.5474], ["C", 0.5, 0.6667, 0.5474], ["C", 0.5, 0.1667, 0.5474], ["C", 0.6667, 0.5, 0.5474], ["C", 0.8333, 0.8333, 0.5474], ["C", 0.6667, 1.0, 0.5474], ["C", 0.8333, 0.3333, 0.5474], ["C", 0.0, 0.6667, 0.5474], ["C", 0.0, 0.1667, 0.5474], ["Si", 0.1667, 0.5, 0.5047], ["Si", 0.3333, 0.8333, 0.5047], ["Si", 0.1667, 1.0, 0.5047], ["Si", 0.3333, 0.3333, 0.5047], ["Si", 0.5, 0.6667, 0.5047], ["Si", 0.5, 0.1667, 0.5047], ["Si", 0.6667, 0.5, 0.5047], ["Si", 0.8333, 0.8333, 0.5047], ["Si", 0.6667, 1.0, 0.5047], ["Si", 0.8333, 0.3333, 0.5047], ["Si", 0.0, 0.6667, 0.5047], ["Si", 0.0, 0.1667, 0.5047], ["C", 0.1667, 0.6667, 0.4904], ["C", 0.3333, 0.0, 0.4904], ["C", 0.1667, 0.1667, 0.4904], ["C", 0.3333, 0.5, 0.4904], ["C", 0.5, 0.8333, 0.4904], ["C", 0.5, 0.3333, 0.4904], ["C", 0.6667, 0.6667, 0.4904], ["C", 0.8333, 0.0, 0.4904], ["C", 0.6667, 0.1667, 0.4904], ["C", 0.8333, 0.5, 0.4904], ["C", 0.0, 0.8333, 0.4904], ["C", 0.0, 0.3333, 0.4904], ["Si", 0.1667, 0.6667, 0.4478], ["Si", 0.3333, 0.0, 0.4478], ["Si", 0.1667, 0.1667, 0.4478], ["Si", 0.3333, 0.5, 0.4478], ["Si", 0.5, 0.8333, 0.4478], ["Si", 0.5, 0.3333, 0.4478], ["Si", 0.6667, 0.6667, 0.4478], ["Si", 0.8333, 0.0, 0.4478], ["Si", 0.6667, 0.1667, 0.4478], ["Si", 0.8333, 0.5, 0.4478], ["Si", 0.0, 0.8333, 0.4478], ["Si", 0.0, 0.3333, 0.4478], ["C", 1.0, 0.5, 0.4338], ["C", 0.1667, 0.8333, 0.4338], ["C", 0.0, 0.0, 0.4338], ["C", 0.1667, 0.3333, 0.4338], ["C", 0.3333, 0.6667, 0.4338], ["C", 0.3333, 0.1667, 0.4338], ["C", 0.5, 0.5, 0.4338], ["C", 0.6667, 0.8333, 0.4338], ["C", 0.5, 1.0, 0.4338], ["C", 0.6667, 0.3333, 0.4338], ["C", 0.8333, 0.6667, 0.4338], ["C", 0.8333, 0.1667, 0.4338], ["Si", 1.0, 0.5, 0.391], ["Si", 0.1667, 0.8333, 0.391], ["Si", 0.0, 0.0, 0.391], ["Si", 0.1667, 0.3333, 0.391], ["Si", 0.3333, 0.6667, 0.391], ["Si", 0.3333, 0.1667, 0.391], ["Si", 0.5, 0.5, 0.391], ["Si", 0.6667, 0.8333, 0.391], ["Si", 0.5, 1.0, 0.391], ["Si", 0.6667, 0.3333, 0.391], ["Si", 0.8333, 0.6667, 0.391], ["Si", 0.8333, 0.1667, 0.391], ["C", 0.1667, 0.6667, 0.3768], ["C", 0.3333, 0.0, 0.3768], ["C", 0.1667, 0.1667, 0.3768], ["C", 0.3333, 0.5, 0.3768], ["C", 0.5, 0.8333, 0.3768], ["C", 0.5, 0.3333, 0.3768], ["C", 0.6667, 0.6667, 0.3768], ["C", 0.8333, 0.0, 0.3768], ["C", 0.6667, 0.1667, 0.3768], ["C", 0.8333, 0.5, 0.3768], ["C", 0.0, 0.8333, 0.3768], ["C", 0.0, 0.3333, 0.3768], ["H", 0.1667, 0.6667, 0.3527], ["H", 0.3333, 0.0, 0.3527], ["H", 0.1667, 0.1667, 0.3527], ["H", 0.3333, 0.5, 0.3527], ["H", 0.5, 0.8333, 0.3527], ["H", 0.5, 0.3333, 0.3527], ["H", 0.6667, 0.6667, 0.3527], ["H", 0.8333, 0.0, 0.3527], ["H", 0.6667, 0.1667, 0.3527], ["H", 0.8333, 0.5, 0.3527], ["H", 0.0, 0.8333, 0.3527], ["H", 0.0, 0.3333, 0.3527], ["Si", 0.0096, 0.5028, 0.9997], ["Si", 0.1719, 0.8335, 0.999], ["Si", 0.0052, 0.004, 0.9995], ["Si", 0.1743, 0.3348, 0.9991], ["Si", 0.3406, 0.666, 0.0004], ["Si", 0.3391, 0.1684, 0.9994], ["Si", 0.5055, 0.501, 0.0013], ["Si", 0.6688, 0.8347, 0.9988], ["Si", 0.5054, 0.0044, 0.9994], ["Si", 0.6715, 0.335, 0.0006], ["Si", 0.8369, 0.6707, 0.999], ["Si", 0.8347, 0.169, 0.0001], ["C", 0.1735, 0.6692, 0.0137], ["C", 0.3365, 0.0007, 0.0134], ["C", 0.1724, 0.1688, 0.0137], ["C", 0.3377, 0.5001, 0.0146], ["C", 0.5036, 0.8363, 0.0135], ["C", 0.5043, 0.3335, 0.0143], ["C", 0.6708, 0.6695, 0.0139], ["C", 0.8367, 0.0012, 0.0132], ["C", 0.6695, 0.1687, 0.0147], ["C", 0.8398, 0.5027, 0.0132], ["C", 0.0055, 0.8362, 0.013], ["C", 0.0061, 0.335, 0.0134], ["Si", 0.1678, 0.6673, 0.0566], ["Si", 0.3335, 0.9999, 0.0564], ["Si", 0.1678, 0.1671, 0.0565], ["Si", 0.3335, 0.4996, 0.0569], ["Si", 0.5006, 0.8341, 0.0564], ["Si", 0.5004, 0.3328, 0.0569], ["Si", 0.6675, 0.6675, 0.0565], ["Si", 0.8337, 0.9998, 0.0562], ["Si", 0.6668, 0.1668, 0.0569], ["Si", 0.8345, 0.5003, 0.0563], ["Si", 0.0011, 0.8339, 0.0562], ["Si", 0.0013, 0.3336, 0.0564], ["C", 0.1667, 0.5, 0.0709], ["C", 0.3333, 0.8333, 0.0709], ["C", 0.1667, 1.0, 0.0709], ["C", 0.3333, 0.3333, 0.0709], ["C", 0.5, 0.6667, 0.0709], ["C", 0.5, 0.1667, 0.0709], ["C", 0.6667, 0.5, 0.0709], ["C", 0.8333, 0.8333, 0.0709], ["C", 0.6667, 1.0, 0.0709], ["C", 0.8333, 0.3333, 0.0709], ["C", 0.0, 0.6667, 0.0709], ["C", 0.0, 0.1667, 0.0709], ["Si", 0.1667, 0.5, 0.1136], ["Si", 0.3333, 0.8333, 0.1136], ["Si", 0.1667, 1.0, 0.1136], ["Si", 0.3333, 0.3333, 0.1136], ["Si", 0.5, 0.6667, 0.1136], ["Si", 0.5, 0.1667, 0.1136], ["Si", 0.6667, 0.5, 0.1136], ["Si", 0.8333, 0.8333, 0.1136], ["Si", 0.6667, 1.0, 0.1136], ["Si", 0.8333, 0.3333, 0.1136], ["Si", 0.0, 0.6667, 0.1136], ["Si", 0.0, 0.1667, 0.1136], ["C", 0.1667, 0.6667, 0.1278], ["C", 0.3333, 0.0, 0.1278], ["C", 0.1667, 0.1667, 0.1278], ["C", 0.3333, 0.5, 0.1278], ["C", 0.5, 0.8333, 0.1278], ["C", 0.5, 0.3333, 0.1278], ["C", 0.6667, 0.6667, 0.1278], ["C", 0.8333, 0.0, 0.1278], ["C", 0.6667, 0.1667, 0.1278], ["C", 0.8333, 0.5, 0.1278], ["C", 0.0, 0.8333, 0.1278], ["C", 0.0, 0.3333, 0.1278], ["Si", 0.1667, 0.6667, 0.1704], ["Si", 0.3333, 0.0, 0.1704], ["Si", 0.1667, 0.1667, 0.1704], ["Si", 0.3333, 0.5, 0.1704], ["Si", 0.5, 0.8333, 0.1704], ["Si", 0.5, 0.3333, 0.1704], ["Si", 0.6667, 0.6667, 0.1704], ["Si", 0.8333, 0.0, 0.1704], ["Si", 0.6667, 0.1667, 0.1704], ["Si", 0.8333, 0.5, 0.1704], ["Si", 0.0, 0.8333, 0.1704], ["Si", 0.0, 0.3333, 0.1704], ["C", 1.0, 0.5, 0.1845], ["C", 0.1667, 0.8333, 0.1845], ["C", 0.0, 0.0, 0.1845], ["C", 0.1667, 0.3333, 0.1845], ["C", 0.3333, 0.6667, 0.1845], ["C", 0.3333, 0.1667, 0.1845], ["C", 0.5, 0.5, 0.1845], ["C", 0.6667, 0.8333, 0.1845], ["C", 0.5, 1.0, 0.1845], ["C", 0.6667, 0.3333, 0.1845], ["C", 0.8333, 0.6667, 0.1845], ["C", 0.8333, 0.1667, 0.1845], ["Si", 1.0, 0.5, 0.2272], ["Si", 0.1667, 0.8333, 0.2272], ["Si", 0.0, 0.0, 0.2272], ["Si", 0.1667, 0.3333, 0.2272], ["Si", 0.3333, 0.6667, 0.2272], ["Si", 0.3333, 0.1667, 0.2272], ["Si", 0.5, 0.5, 0.2272], ["Si", 0.6667, 0.8333, 0.2272], ["Si", 0.5, 1.0, 0.2272], ["Si", 0.6667, 0.3333, 0.2272], ["Si", 0.8333, 0.6667, 0.2272], ["Si", 0.8333, 0.1667, 0.2272], ["C", 0.1667, 0.6667, 0.2415], ["C", 0.3333, 0.0, 0.2415], ["C", 0.1667, 0.1667, 0.2415], ["C", 0.3333, 0.5, 0.2415], ["C", 0.5, 0.8333, 0.2415], ["C", 0.5, 0.3333, 0.2415], ["C", 0.6667, 0.6667, 0.2415], ["C", 0.8333, 0.0, 0.2415], ["C", 0.6667, 0.1667, 0.2415], ["C", 0.8333, 0.5, 0.2415], ["C", 0.0, 0.8333, 0.2415], ["C", 0.0, 0.3333, 0.2415], ["H", 0.1667, 0.6667, 0.2656], ["H", 0.3333, 0.0, 0.2656], ["H", 0.1667, 0.1667, 0.2656], ["H", 0.3333, 0.5, 0.2656], ["H", 0.5, 0.8333, 0.2656], ["H", 0.5, 0.3333, 0.2656], ["H", 0.6667, 0.6667, 0.2656], ["H", 0.8333, 0.0, 0.2656], ["H", 0.6667, 0.1667, 0.2656], ["H", 0.8333, 0.5, 0.2656], ["H", 0.0, 0.8333, 0.2656], ["H", 0.0, 0.3333, 0.2656], ["O", 0.1115, 0.1197, 0.9028], ["O", 0.8687, 0.9895, 0.7198], ["O", 0.15, 0.6156, 0.8474], ["Zr", 0.2346, 0.9523, 0.7386], ["Dy", 0.2969, 0.159, 0.8657], ["Zr", 0.4754, 0.9583, 0.8703], ["O", 0.7842, 0.7343, 0.801], ["O", 0.5348, 0.4961, 0.7794], ["Zr", 0.083, 0.1705, 0.7554], ["O", 0.3284, 0.6289, 0.7181], ["O", 0.5554, 0.6283, 0.9093], ["O", 0.9408, 0.3112, 0.8945], ["Zr", 0.8006, 0.556, 0.8039], ["Zr", 0.1262, 0.4363, 0.8676], ["O", 0.9712, 0.2937, 0.7658], ["O", 0.3418, 0.6526, 0.9632], ["O", 0.5057, 0.9805, 0.6559], ["Zr", 0.2779, 0.7198, 0.8105], ["O", 0.1693, 0.7569, 0.7157], ["O", 0.3443, 0.1626, 0.9617], ["O", 0.3483, 0.0623, 0.9079], ["O", 0.8506, 0.9785, 0.8362], ["O", 0.3878, 0.0565, 0.7058], ["O", 0.6542, 0.8314, 0.9622], ["Zr", 0.8821, 0.1652, 0.8081], ["O", 0.4804, 0.449, 0.7194], ["O", 0.0945, 0.1902, 0.8038], ["Dy", 0.8572, 0.5215, 0.9364], ["Zr", 0.9742, 0.3164, 0.6847], ["Zr", 0.7002, 0.9578, 0.7466], ["O", 0.453, 0.9134, 0.8192], ["O", 0.9832, 0.9967, 0.6556], ["O", 0.0928, 0.9767, 0.7677], ["O", 0.0565, 0.9116, 0.7012], ["O", 0.1854, 0.3338, 0.9614], ["O", 0.6722, 0.3366, 0.963], ["Zr", 0.2166, 0.6735, 0.9319], ["Zr", 0.1619, 0.1322, 0.6848], ["Zr", 0.0129, 0.674, 0.6845], ["O", 0.9975, 0.4985, 0.656], ["O", 0.0465, 0.6146, 0.9024], ["O", 0.0212, 0.0195, 0.9622], ["Zr", 0.3399, 0.3936, 0.8119], ["O", 0.6295, 0.3221, 0.7214], ["Dy", 0.9808, 0.1945, 0.9322], ["O", 0.6956, 0.3823, 0.9018], ["O", 0.8689, 0.0057, 0.7775], ["O", 0.0859, 0.2517, 0.7106], ["O", 0.8385, 0.672, 0.9626], ["O", 0.786, 0.1998, 0.7131], ["O", 0.2489, 0.1585, 0.7286], ["O", 0.2327, 0.5045, 0.9098], ["Zr", 0.3738, 0.4488, 0.9307], ["O", 0.9286, 0.532, 0.7706], ["O", 0.2887, 0.3506, 0.765], ["O", 0.2181, 0.7887, 0.7718], ["Zr", 0.4621, 0.3044, 0.7534], ["O", 0.6669, 0.827, 0.6569], ["O", 0.4011, 0.8226, 0.9112], ["O", 0.8299, 0.1758, 0.9639], ["O", 0.5682, 0.7841, 0.7723], ["O", 0.8076, 0.7215, 0.872], ["Zr", 0.8055, 0.3271, 0.7505], ["O", 0.6315, 0.1058, 0.9008], ["Zr", 0.1401, 0.6026, 0.7463], ["O", 0.66, 0.3383, 0.7839], ["Zr", 0.7671, 0.2829, 0.8679], ["Zr", 0.1629, 0.9974, 0.9339], ["O", 0.5534, 0.9449, 0.714], ["O", 0.6193, 0.7335, 0.7129], ["O", 0.0848, 0.9705, 0.848], ["O", 0.9576, 0.3345, 0.8377], ["Zr", 0.6282, 0.5166, 0.8783], ["Zr", 0.4778, 0.7717, 0.6859], ["O", 0.5104, 0.1641, 0.8544], ["O", 0.978, 0.4759, 0.7139], ["O", 0.5843, 0.8485, 0.8693], ["O", 0.2666, 0.5755, 0.7755], ["Zr", 0.6322, 0.4793, 0.6887], ["O", 0.5023, 0.4912, 0.9647], ["O", 0.2645, 0.8851, 0.8603], ["O", 0.2347, 0.3384, 0.8539], ["O", 0.3769, 0.6102, 0.825], ["O", 0.3868, 0.2336, 0.8146], ["O", 0.1775, 0.8304, 0.9604], ["O", 0.8137, 0.9802, 0.9105], ["O", 0.5112, 0.0226, 0.9623], ["Zr", 0.6026, 0.8342, 0.9194], ["O", 0.3162, 0.1695, 0.6553], ["O", 0.5163, 0.5046, 0.6561], ["O", 0.432, 0.3492, 0.9], ["O", 0.648, 0.3236, 0.6586], ["O", 0.3316, 0.6647, 0.6543], ["Zr", 0.9811, 0.9205, 0.8065], ["O", 0.4103, 0.0938, 0.7673], ["Zr", 0.8332, 0.838, 0.6903], ["Zr", 0.0592, 0.7445, 0.8643], ["Zr", 0.5288, 0.1371, 0.807], ["O", 0.1364, 0.3039, 0.6559], ["O", 0.0289, 0.517, 0.9621], ["Zr", 0.5343, 0.1734, 0.9328], ["O", 0.8245, 0.1771, 0.6554], ["O", 0.5489, 0.5219, 0.8397], ["O", 0.6962, 0.1191, 0.7746], ["O", 0.701, 0.1336, 0.8338], ["O", 0.0363, 0.8505, 0.9031], ["O", 0.8198, 0.6419, 0.7078], ["O", 0.8335, 0.6678, 0.6551], ["Dy", 0.6125, 0.76, 0.8252], ["Zr", 0.5805, 0.1298, 0.691], ["O", 0.0033, 0.7268, 0.8187], ["Zr", 0.9221, 0.9412, 0.8788], ["Zr", 0.4508, 0.5921, 0.7487], ["O", 0.1461, 0.8091, 0.6539], ["O", 0.7771, 0.4651, 0.8462]]}, "definitions": "The barrier for holes is the channel's valence edge less the insulator's, and that for electrons is the insulator's conduction edge less the channel's. By our own rule, the glass's valence edge passes over one filled level for every 20 anions, which in oxides usually puts it 0.2 to 0.7 eV under the highest, and with nitrogen can put it further. Its conduction edge passes over up to as many empty levels that are spread over fewer than ten atoms.", "run_times": ["r²SCAN and HSE06 on the channel's crystal in our DFT code (8 atoms): 8 s on 16 vCPUs (Intel Xeon).", "melt, quench and vibrations of the glass with PET-MAD, 6 runs (103 atoms): 957 to 1,817 s each on 4 vCPUs (AMD EPYC, Intel Xeon).", "r²SCAN relaxation of the glass in our DFT code, 6 runs (103 atoms): 109 to 394 s each on 16 vCPUs (AMD EPYC, Intel Xeon).", "levels of the glass in our DFT code, once with HSE06 and twice with dielectric-dependent PBE0, 6 runs (103 atoms): 258 to 409 s each on 16 vCPUs (AMD EPYC, Intel Xeon).", "melt and quench of the insulator on the channel with PET-MAD, 10 runs (283 atoms): 1,146 to 1,542 s each on 16 vCPUs (AMD EPYC).", "r²SCAN relaxation of the stack in our DFT code, 10 runs (379 atoms): 193 to 1,032 s each on 16 vCPUs (AMD EPYC, Intel Xeon)."]}